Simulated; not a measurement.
{"formula": "La2SiO4(CN2)", "space_group": "P2_1/c", "property": "Seebeck coefficient against doping and temperature", "of": {"carriers": "electrons"}, "method": {"name": "Boltzmann equation at a constant relaxation time, on HSE06's bands with spin–orbit coupling, as our own script fitted them to its levels and r²SCAN's", "program": "The DFT code and BoltzTraP2 26.3.1", "known_error": "In our only tests with gaps over 1 eV in r²SCAN, on three oxides and TiCoSb, whose gaps reach 2.2 eV, it fell short of all 14 measured coefficients, typically by a third."}, "notes": ["BoltzTraP2 interpolated the bands from 139 k-points that symmetry leaves distinct, and misses further points near the edges by about 3 meV.", "Each mass is that of one parabolic band with as many electrons and the same conductivity or Seebeck coefficient.", "The values without an axis are for grains of all orientations side by side. In so low a symmetry the axes are the conductivity's principal ones, which are found anew at each doping and temperature.", "While one sign of carrier conducts, the coefficient depends on how the relaxation time changes with energy, and not on its length. The second set of values has scattering in proportion to the density of states, which in doped crystals missed measurements by more, nearly always falling short, and sometimes had the wrong sign.", "Doping only moves the Fermi level in the static crystal's bands, which is crude at 10²¹ per cm³. Phonon drag and polarons are left out, and whether the crystal can be so doped or so heated isn't calculated.", "The remaining notes are on the crystal's structure and ground state.", "The gap in r²SCAN is typically 20 to 30% too narrow, by our tests."], "caution": "Some of these results are doubtful; see the notes after them.", "structure": {"cell": {"a": 6.521, "b": 12.83, "c": 6.663, "beta": 105.29}, "sites": [["La", "4e", 0.0296, 0.1455, 0.3288], ["La", "4e", 0.4128, 0.5987, 0.7188], ["Si", "4e", 0.0919, 0.0994, 0.811], ["C", "4e", 0.4736, 0.6524, 0.2337], ["O", "4e", 0.0246, 0.6656, 0.5425], ["O", "4e", 0.1062, 0.5517, 0.8704], ["O", "4e", 0.222, 0.18, 0.7022], ["O", "4e", 0.2536, 0.007, 0.9122], ["N", "4e", 0.3708, 0.7048, 0.3266], ["N", "4e", 0.4261, 0.0982, 0.3593]], "relaxed_in": "r²SCAN", "starting_structure": "a calculated one from the Materials Project"}, "values": {"net_doping_per_cm3": [1e+18, 1e+19, 1e+20, 1e+21], "seebeck_coefficient_microvolt_per_K": {"300 K": [-669, -471, -278, -105], "600 K": [-749, -551, -353, -159], "900 K": [-788, -590, -391, -194]}, "seebeck_coefficient_with_scattering_by_density_of_states_microvolt_per_K": {"300 K": [-553, -356, -169, -41], "600 K": [-677, -479, -283, -103], "900 K": [-737, -539, -342, -151]}, "seebeck_coefficient_by_axis_microvolt_per_K": {"best conducting": {"300 K": [-664, -466, -273, -93], "600 K": [-733, -535, -336, -138], "900 K": [-766, -567, -369, -169]}, "second": {"300 K": [-686, -488, -295, -121], "600 K": [-765, -567, -369, -174], "900 K": [-800, -601, -403, -205]}, "third": {"300 K": [-649, -451, -261, -113], "600 K": [-770, -572, -376, -194], "900 K": [-829, -631, -433, -242]}}, "conductivity_over_relaxation_time_1e18_per_ohm_m_s": {"300 K": [0.0081, 0.081, 0.76, 5.4], "600 K": [0.0043, 0.043, 0.42, 3.5], "900 K": [0.0029, 0.029, 0.28, 2.5]}, "conductivity_over_relaxation_time_by_axis_1e18_per_ohm_m_s": {"best conducting": {"300 K": [0.014, 0.14, 1.3, 8.8], "600 K": [0.0067, 0.067, 0.65, 5.1], "900 K": [0.0041, 0.041, 0.4, 3.4]}, "second": {"300 K": [0.0077, 0.076, 0.73, 5.7], "600 K": [0.0047, 0.046, 0.46, 4.0], "900 K": [0.0033, 0.033, 0.33, 3.0]}, "third": {"300 K": [0.003, 0.03, 0.27, 1.7], "600 K": [0.0016, 0.016, 0.16, 1.3], "900 K": [0.0012, 0.012, 0.12, 1.1]}}, "fermi_level_above_the_conduction_band_bottom_eV": {"300 K": [-0.14, -0.08, -0.01, 0.06], "600 K": [-0.35, -0.23, -0.11, 0.02], "900 K": [-0.58, -0.4, -0.22, -0.03]}, "conductivity_mass_in_electron_masses": {"300 K": [3.5, 3.5, 3.7, 5.2], "600 K": [6.5, 6.6, 6.7, 8.1], "900 K": [9.8, 9.8, 10, 11]}, "seebeck_mass_in_electron_masses": {"300 K": [3.9, 3.9, 4.0, 3.8], "600 K": [3.6, 3.6, 3.6, 3.3], "900 K": [3.3, 3.3, 3.2, 3.0]}, "highest_power_factor_over_relaxation_time_1e10_W_per_m_K2_s": {"300 K": 7.8, "600 K": 9.2, "900 K": 9.4}, "doping_at_that_power_factor_per_cm3": {"300 K": 4e+20, "600 K": 7e+20, "900 K": 1e+21}, "seebeck_coefficient_at_that_power_factor_microvolt_per_K": {"300 K": -177, "600 K": -191, "900 K": -194}, "gap_of_these_bands_eV": 5.51}, "ground_state": {"method": "r²SCAN", "program": "dft", "energy_above_hull_meV_per_atom": 0, "magnetic_order": "none"}, "notes_on_the_results": {"notes": ["The bands are r²SCAN's, corrected by a fit to HSE06's own levels at 60 k-points. Near the edges the fit misses a point that is left out of it by about 21 meV, on average.", "The bands have a gap of 5.51 eV, against a gap of 4.28 eV in r²SCAN with spin–orbit coupling. HSE06 places f bands only roughly, so these results would be unreliable if the narrow f bands of La lay near a band edge, which this calculation doesn't tell.", "Within 0.3 eV of their bottom, the conduction bands have minima at Γ (one valley), at a point near k = (0.22, 0, −0.28) (2 valleys, 0.02 eV higher), at the zone-boundary point k = (0, 0, 0.5) (one valley, 0.09 eV higher), at a point near k = (0.2, 0.5, −0.37) (2 valleys, 0.12 eV higher) and further off at other points. Here k is in the reciprocal axes of the conventional cell. Near the conduction band's bottom the fit misses one of HSE06's own levels by 104 meV, so a valley there may be only the fit's, and the electrons' masses and coefficients may be well off. Valleys with a barrier of under 15 meV between them count as one.", "The highest power factor is sought among the dopings of 10¹⁷ to 10²¹ per cm³ that give the coefficient the carriers' own sign, and leave the Fermi level within 0.5 eV of the gap. At 900 K it is still rising at one of those limits."]}, "run_times": {"this_property": ["r²SCAN+SOC single point with band energies, 6 runs (40 atoms, 18 k-points): from 68 s (bands at 32 k-points) to 3.3 min (bands at 37 k-points) on 16 vCPUs, summing to 10 min.", "Gaussian-process model of a hybrid's correction to the bands, 5 runs: 2 to 4 s each on 4 vCPUs (Intel Xeon), summing to 14 s.", "HSE06+SOC single point with band energies, 9 runs (40 atoms, 10 k-points, bands at 6 k-points, light settings): 90 s to 2.2 min each on 32 vCPUs (AMD EPYC), summing to 18 min.", "BoltzTraP2, band interpolation and Boltzmann transport (40 atoms, 48 bands, 139 irreducible k-points): 6 s on 4 vCPUs (Intel Xeon).", "BoltzTraP2, band interpolation and search for valleys (40 atoms, 48 bands, 139 irreducible k-points): 2 s on 4 vCPUs (Intel Xeon).", "Together these used 12 vCPU-hours."]}}